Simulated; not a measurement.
{"formula": "Nb2MoO8", "space_group": "P1", "property": "point defect", "of": {"defect": "W on Nb's site", "site": ["Nb", "1a", 0, 0, 0]}, "method": {"name": "r²SCAN supercell at one k-point, searched from several starting structures in PBEsol, relaxed in VASP, given its energies by single points in our DFT code, corrected for its size, and set against HSE06's band edges", "program": "VASP 6.6.1 for the supercells' structures, with our DFT code for their energies, our DFT code for the band edges and the permittivity, and pydefect 0.10.1 for the correction", "known_error": "Twenty donors' levels were 0.15 eV from measured ones on average, but the seven deeper than 0.1 eV were 0.4 off and the worst 1.4; formation energies were 0.5 eV off for Schottky and Frenkel pairs, nearly all in halides, and a like calculation of neutral oxygen vacancies was 0.8 eV off. All those tests but the oxygen vacancies' had VASP's energies for the supercells, and not our DFT code's. The cells weren't relaxed again in our DFT code, which would usually change the energies only slightly."}, "notes": ["Charges from +1 to −1 were calculated, in a supercell of 88 atoms whose images lie 11.1 Å apart. There, at one mean-value k-point, away from Γ, VASP relaxed twelve defect structures with PBEsol, and then, with r²SCAN, the best at each charge that the defect held. A relaxation stops, often at its first step in the second functional, once it is predicted to gain under 4 meV more in the first or 8 meV in the second, and that gain is counted. One that runs out of steps may have up to 50 meV left. The size correction (after Kumagai and Oba) uses a static permittivity of 11 to 36 by axis. Of two sites it is on the one that is lowest at a charge of +1, by 0.02 eV in PBEsol. Its other charges were started only there, and on another site its levels may differ.", "Only the nearest neighbours are listed, so longer bonds may be left out. In such a compound of Mo and Nb, HSE06's gap may be too wide as well as too narrow, and the levels' depths err with it. The edges' error also passes into the formation energies of charged states, and of those with a shallow or localised carrier.", "Spin–orbit coupling is left out, though it is strong in the 5d shell of W, so any level or spin that involves that shell is less sure.", "The remaining notes are on the crystal's structure and ground state.", "The gap in r²SCAN is typically 20 to 30% too narrow, by our tests."], "caution": "Some of these results are doubtful; see the notes after them.", "structure": {"cell": {"a": 3.855, "b": 3.982, "c": 10.274, "alpha": 89.59, "beta": 79.19, "gamma": 89.85}, "sites": [["Nb", "1a", 0, 0, 0], ["Nb", "1a", 0.3686, 0.1323, 0.2625], ["Mo", "1a", 0.2764, 0.1532, 0.6317], ["O", "1a", 0.1059, 0.0658, 0.8135], ["O", "1a", 0.238, 0.5828, 0.6315], ["O", "1a", 0.2877, 0.0742, 0.4492], ["O", "1a", 0.3681, 0.5784, 0.2603], ["O", "1a", 0.4761, 0.0607, 0.0486], ["O", "1a", 0.7226, 0.0939, 0.6315], ["O", "1a", 0.8936, 0.072, 0.2135], ["O", "1a", 0.9983, 0.5542, 0.0014]], "relaxed_in": "r²SCAN", "starting_structure": "a calculated one from the Alexandria database"}, "values": {"host_band_gap_eV": 3.29, "stable_charges": [1, 0], "further_charges_may_be_stable": true, "transition_levels": [{"charges": "+1/0", "above_valence_band_eV": null, "below_conduction_band_eV": null}], "formation_energy_with_fermi_level_at_valence_band_top_eV": {"+1": -2.26, "0": null}, "formation_energy_with_fermi_level_in_mid_gap_eV": -0.62, "growth_for_these_energies": {"favours_the_defect": "most", "chemical_potentials_from_elements_at_0_K_eV": {"W": -5.59, "Nb": -7.1}, "in_equilibrium_with": ["the phases into which the crystal would decompose, in its place", "solid MoO₃ from the Materials Project", "solid Nb₁₂MoO₃₃ (structure by analogy)", "solid Mo₉O₂₆ from the Materials Project", "solid WO₃ from the Materials Project"]}, "unpaired_electrons": {"+1": 0, "0": 1}}, "ground_state": {"method": "r²SCAN", "program": "our DFT code", "energy_above_hull_meV_per_atom": 14, "magnetic_order": "none"}, "notes_on_the_results": {"notes": ["Aligned by the mean electrostatic potential, HSE06's valence-band top lies 0.69 eV below r²SCAN's, and its conduction-band bottom 0.30 eV above r²SCAN's, whose gap is 2.30 eV with the supercell's settings. Unless it is said below, a deep level stays put while those edges move, so its depth changes by that edge's shift.", "The formation energies and levels are from single points in our DFT code with r²SCAN, at the same k-point, on the structures that VASP relaxed: the perfect cell's and the defect's at charges of +1, 0 and −1, and also as the trapped electron distorts it. The elements' energies are our DFT code's too, as the chemical potentials are. The structures, the spins, the orbitals that decide which states count and the relaxation that follows a capture are VASP's. So are r²SCAN's own gap and band edges above.", "It isn't known whether the defect can turn negative.", "At a charge of +1, it has 6 O at 1.75 to 2.10 Å, where Nb had 6 O at 1.78 to 2.21 Å. At a charge of 0 the defect has the localised electron. 50% of its orbital is on one Mo, with 8% on one O, 6% on another Mo and 6% on one W nearby. The first Mo's 6 bonds to O, of 1.71 to 2.24 Å, change by between −0.04 and +0.10 Å.", "These energies put the crystal 14 meV per atom above its competing phases of other formulas, which is within the functional's error, so it is taken as level with them, which narrows the chemical potentials' range or fixes them.", "The following capture's numbers are only for information, and aren't settled, since the energy of one of its two charges isn't. At a charge of 0 the defect can capture a hole from the valence-band top, which frees 2.53 eV. The atoms then move, by 2.4 amu^½ Å in mass-weighted distance, and give 0.75 eV to phonons, so the emission peaks at 1.78 eV. Of that relaxation, 0.26 eV is the correction for the cell's size, mostly for the ions' polarisation beyond it. The motion and its forces are only those within the cell. By the forces that set off that motion, the phonons' mean energy is 85 meV, and so the Huang–Rhys factor is 8.8. That makes the band 0.59 eV wide at half its height in the cold, and 0.62 eV at 300 K. The two states' parabolas cross 1.1 eV up, which is the classical barrier to capture without light. Any error in HSE06's gap passes into these energies.", "Where W has a partly filled d or f shell, its levels are less sure, since r²SCAN misplaces such a shell. At a charge of −1 the extra electrons spread widely from each of the search's usual starting structures that settled in PBEsol, whose conduction band lies too low. So four distorted starting structures were relaxed again at a k-point where that band lies 0.17 eV higher. None gave a settled structure with those electrons localised in the gap. A DX centre isn't ruled out.", "These further numbers aren't settled. A state at a charge of −1 isn't counted, since this method can't put a further, loosely held electron on the same footing as the trapped first one. If it is counted, then by r²SCAN's own states, at +1, 0 and −1, without the trapped one, (0/−1) lies 0.06 eV below the conduction-band bottom. A carrier in a wide orbital is counted from its band edge there, and moves with it from r²SCAN to HSE06. The energy of so spread an electron depends on the cell. At its one k-point, the perfect crystal's lowest empty level lies 0.27 eV above the conduction-band bottom.", "At a charge of 0 the electron is loosely trapped. In our tests such ones came out up to 1.1 eV deeper than in HSE06, so that charge's energy and levels aren't settled.", "These numbers aren't settled, and are only for information. With the Fermi level at the valence-band top, the formation energy came out at 0.26 eV at a charge of 0. A localised carrier's energy is from an orbital of the distorted cell without it, and moves with its band edge from r²SCAN to HSE06. Counted from the valence-band top, the runs put the level (+1/0) at 2.53 eV.", "O₂ is taken as no richer than at 1000 K and 1 bar, and all else is at 0 K. With the Fermi level less than 2.26 eV above the valence-band top its energy is below zero, so it would form until it had pushed the Fermi level back."]}, "run_times": {"this_property": ["Our DFT code, r²SCAN single point (11 atoms, 60 k-points): 9 s on 4 vCPUs (AMD EPYC).", "Our DFT code, HSE06 single point with band energies (11 atoms, 60 k-points, bands at 4 k-points): 82 s on 16 vCPUs (AMD EPYC).", "Our DFT code, r²SCAN single point with band energies (11 atoms, 128 k-points, bands at 4 k-points): 18 s on 4 vCPUs (AMD EPYC).", "Our DFT code, r²SCAN DFPT Γ-point phonons, permittivity and Born charges with their ground state (11 atoms, 112 k-points, further k-points of its own for the field's response): 43 s on 16 vCPUs (AMD EPYC).", "pydefect, finite-size charge corrections, 20 runs: 2 to 5 s each on 4 vCPUs (AMD EPYC), summing to 69 s.", "Our DFT code, r²SCAN single point, 5 runs (88 atoms, 1 k-point): from 29 s (charged cell) to 2.5 min (spin-polarised) on 4 vCPUs (Intel Xeon), summing to 6.3 min.", "Our DFT code, r²SCAN single point with band energies (11 atoms, 128 k-points, bands at 18 k-points): 39 s on 4 vCPUs (Intel Xeon).", "Its runs, timed or not, include those on the perfect crystal, and any on an element, but not those behind its hull of competing phases."]}}